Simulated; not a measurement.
{"formula": "C6H15SSb", "space_group": "P31c", "property": "relaxed structure and formation energy", "method": {"name": "r²SCAN+rVV10", "program": "dft", "known_error": "On molecular and organic crystals with hydrogen in our tests, none with a Hubbard U, it put 14 formation energies 0.1 eV per atom below their measured enthalpies, and made volumes 5% too small, on average. Its competing phases and elements may have used any of our builds. Put on one zero, their energies agreed within 0.13 meV per atom in nine of ten, but about one magnetic run in fifty ended in another state."}, "notes": ["The values with spin–orbit coupling rest on a further run, with no atom moved. All the others leave it out.", "The hull is built from a list of measured and predicted phases of these elements, in the same method. Most of those were relaxed by a learned potential and then loosely by DFT, which in a few left the potential's cell as it was.", "The formation energy leaves out zero-point energy, which matters with so much hydrogen.", "The cohesive energy is relative to free atoms, and not to free molecules.", "An organic compound can lie far above the hull and still keep, since its bonds change only over high barriers.", "The groups are judged by their atoms' distances, and leave out bonds to metals.", "A label such as C1 counts that element's sites, in the structure's order.", "Our list of phases has no other structure of this formula, so none was compared.", "In a crystal of molecules, the gap in r²SCAN+rVV10 was typically 35 to 45% narrower than by G₀W₀ in our tests."], "structure": {"cell": {"a": 9.147, "c": 6.18}, "sites": [["C", "6c", 0.1257, 0.2844, 0], ["C", "6c", 0.1502, 0.7252, 0.1199], ["Sb", "2b", "1/3", "2/3", -0.0043], ["H", "6c", 0.0111, 0.2924, 0.0208], ["H", "6c", 0.0271, 0.6103, 0.1032], ["H", "6c", 0.0618, 0.9002, 0.0607], ["H", "6c", 0.1377, 0.8487, 0.827], ["H", "6c", 0.1787, 0.7496, 0.2922], ["S", "2b", "1/3", "2/3", 0.6259]], "relaxed_in": "r²SCAN+rVV10", "before_relaxation": {"source": "a measured one from the Crystallography Open Database", "space_group": "P31c", "cell": {"a": 9.237, "c": 6.337}, "sites": [["C", "6c", 0.1436, 0.2907, 0], ["C", "6c", 0.1497, 0.7196, 0.129], ["Sb", "2b", "1/3", "2/3", 0.0081], ["H", "6c", 0.0373, 0.2867, 0.0271], ["H", "6c", 0.0383, 0.6172, 0.124], ["H", "6c", 0.0496, 0.8657, 0.0409], ["H", "6c", 0.1399, 0.8286, 0.8501], ["H", "6c", 0.1753, 0.7554, 0.2782], ["S", "2b", "1/3", "2/3", 0.6323]]}}, "values": {"formation_energy_eV_per_atom": -0.124, "energy_above_hull_meV_per_atom": 109, "cohesive_energy_eV_per_atom": 3.91, "band_gap_eV": 4.07, "gap_is_direct": false, "least_direct_gap_eV": 4.14, "density_g_per_cm3": 1.79, "volume_Å3_per_atom": 9.73, "magnetic_order": "none", "formation_energy_with_spin_orbit_eV_per_atom": -0.124, "band_gap_with_spin_orbit_eV": 4.07, "least_direct_gap_with_spin_orbit_eV": 4.12, "covalent_groups_of_non_metals_per_formula_unit": {"C2H5": 3}, "dimensions_of_bonding": 0, "is_polar": true, "nearest_neighbours_Å": {"C–H": 1.09, "C–Sb": 2.14, "Sb–S": 2.28}, "neighbours": {"C1": "3 H at 1.09 Å and 1 C at 1.52 Å", "C2": "2 H at 1.09 Å (108° apart), 1 C at 1.52 Å and 1 Sb at 2.14 Å (C–C–Sb 111°)", "Sb": "3 C at 2.14 Å and 1 S at 2.28 Å [SbC₃S tetrahedron]", "H1, H2, H3, H4 and H5": "1 C at 1.09 Å", "S": "1 Sb at 2.28 Å"}, "lowest_mixture_of_other_formulas": [{"formula": "CH4", "space_group": "I-43m", "share_of_atoms": 0.815, "formation_energy_eV_per_atom": -0.258, "structure_is_from": "the Materials Project"}, {"formula": "C", "share_of_atoms": 0.098}, {"formula": "Sb2S3", "space_group": "Pnma", "share_of_atoms": 0.072, "formation_energy_eV_per_atom": -0.319, "structure_is_from": "the Materials Project"}, {"formula": "Sb", "share_of_atoms": 0.015}], "energy_above_that_mixture_meV_per_atom": 109}, "measured": ["Measured at 150 K: a = 9.237 Å and c = 6.337 Å (Heimann et al., Dalton Transactions, 2014; COD 7032016). The relaxed volume is 4.4% smaller. In the measured cell, the relaxed fractional coordinates put every atom but H within 0.15 Å of its measured place, and every H within 0.33 Å. A measured place of H is often rough, above all where it was found with X-rays, which hardly see H and put it too near the atom that it is bonded to.", "Measured: volume 10.18 Å³/atom (150 K, diffraction)."], "notes_on_the_results": {"notes": ["DFT reaches this structure both by itself and after a learned potential has taken the relaxation's first steps. No distortion of lower symmetry was looked for, except any that an order of spins or orbitals brings, so the crystal may be unstable against one.", "The strongest bonds, judged by their lengths, form separate C₆SbH₁₅S groups, and the shortest contact between those is H–H at 2.24 Å. Between atoms other than H it is C–C at 3.64 Å.", "The formation energy is relative to graphite, rhombohedral Sb, H₂ molecules and orthorhombic S₈.", "The relaxed crystal is itself among the listed phases, and the Materials Project or the COD lists a sample in its space group.", "No moments survive from a start with parallel spins.", "The band gap is indirect, from a point near k = (0.33, 0.27, 0.14) to Γ. The least direct gap lies at Γ. Here k is in the reciprocal axes of the conventional cell."]}, "run_times": {"relaxation_and_ground_state": ["The learned potential PET-MAD, first guess at the structure, which DFT may not use (46 atoms): 28 s on 4 vCPUs (AMD EPYC).", "r²SCAN+rVV10 single point, 2 runs (46 atoms, 24 k-points, spin-polarised): 10 to 14 s each on 16 vCPUs (AMD EPYC).", "r²SCAN+rVV10 single point (46 atoms, 24 k-points): 20 s on 4 vCPUs (AMD EPYC).", "r²SCAN+rVV10 relaxation, 4 runs (46 atoms): from 7 s (96 k-points, 2 steps) to 16 s (24 k-points, 7 steps) on 16 vCPUs (AMD EPYC), summing to 50 s.", "r²SCAN+rVV10 single point with band energies, 2 runs (46 atoms, 24 k-points): 9 s (bands at 44 k-points) and 11 s (bands at 22 k-points) on 16 vCPUs (AMD EPYC).", "r²SCAN+rVV10+SOC single point with band energies (46 atoms, 24 k-points, bands at 10 k-points): 18 s on 16 vCPUs (AMD EPYC).", "Together these used 33 vCPU-minutes."]}}